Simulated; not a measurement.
{"formula": "Rh2IrInB", "space_group": "P4/mmm", "property": "plasma frequency and Fermi velocity", "method": {"name": "r²SCAN", "program": "The DFT code and BoltzTraP2 26.3.1", "known_error": "In our tests on 28 metals, its plasma frequencies missed the measured ones by 13% in the median and were mostly too high, most of all in the magnets Fe and FeSn, at 1.7 and 2.6 times the measured."}, "notes": ["BoltzTraP2 interpolated the bands from 252 irreducible k-points. The sums over the Fermi surface are at 300 K, without spin–orbit coupling. The plasma frequency is Drude's, unscreened. All electrons are taken to have one mean free path λ, which isn't calculated. Correlations that make electrons heavier are left out."], "values": {"plasma_frequency_eV": 3.55, "rms_fermi_velocity_1e5_m_per_s": 3.32, "resistivity_times_mean_free_path_1e-16_ohm_m2": 13.5, "lowest_plasma_frequency_eV": 3.44, "highest_plasma_frequency_eV": 3.77, "resistivity_times_mean_free_path_along_best_axis_1e-16_ohm_m2": 12.6, "resistivity_times_mean_free_path_along_worst_axis_1e-16_ohm_m2": 14.0}, "structure": {"cell": {"a": 4.122, "c": 4.11}, "sites": [["Rh", "2e", 0, 0.5, 0.5], ["Ir", "1a", 0, 0, 0], ["In", "1c", 0.5, 0.5, 0], ["B", "1b", 0, 0, 0.5]], "relaxed_in": "r²SCAN", "starting_structure": "a calculated one from the Alexandria database"}, "ground_state": {"method": "r²SCAN", "program": "dft", "energy_above_hull_meV_per_atom": 31, "magnetic_order": "none"}, "notes_on_the_results": {"notes": ["The plasma frequency is 3.44 eV in the ab plane and 3.77 along c, with a root mean square of 3.55. On their own k-mesh, these sums have 0.61 states per eV and atom at the Fermi level.", "The resistivity times λ is 14.0 × 10⁻¹⁶ Ω m² in the ab plane and 12.6 along c, with a harmonic mean of 13.5."]}, "run_times": {"this_property": ["r²SCAN single point with band energies, 3 runs (5 atoms, 600 k-points): from 9 s (bands at 112 k-points) to 15 s (bands at 320 k-points) on 4 vCPUs (AMD EPYC), summing to 35 s.", "BoltzTraP2, band interpolation and Boltzmann transport, 2 runs (5 atoms, 4 bands): 3 s (112 irreducible k-points) and 3 s (252 irreducible k-points) on 4 vCPUs (AMD EPYC).", "Together these used 2.7 vCPU-minutes."]}}